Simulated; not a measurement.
{"formula": "K3B6O10Br", "space_group": "R3m", "property": "relaxed structure and ground state", "method": {"name": "BEEF-vdW", "program": "VASP 6.6.1", "in_general": "The crystal is relaxed with density functional theory in VASP, a plane-wave PAW code, using BEEF-vdW, a nonlocal van der Waals functional that was trained on molecules, solids and surfaces, with spin. DFT starts from a learned potential's guess (PET-MAD or PET-OMat) where that lies near the starting structure, and from the starting structure too where the guess goes far. A few collinear magnetic orders are tried wherever a moment survives, and the relaxation keeps the starting symmetry unless such an order lowers it. All this is at 0 K, for perfectly ordered crystals, without zero-point energy, spin–orbit coupling or a Hubbard U. VASP gives the energies, forces and stresses, and our own optimiser moves the atoms and the cell, with the stress corrected for the finite cutoff."}, "values": {"volume_Å3_per_atom": 13.7, "density_g_per_cm3": 2.56, "formation_energy_eV_per_atom": -2.354, "band_gap_eV": 5.32, "least_direct_gap_eV": 5.32, "magnetic_order": "none"}, "structure": {"cell": {"a": 10.24, "c": 9.053}, "sites": [["K", "9b", 0.1546, 0.8454, 0], ["B", "9b", 0.1489, 0.8511, 0.5555], ["B", "9b", 0.2459, 0.7541, 0.3392], ["O", "3a", 0, 0, 0.6697], ["O", "9b", 0.2201, 0.7799, 0.4929], ["O", "18c", 0.1016, 0.4343, 0.2597], ["Br", "3a", 0, 0, 0.2117]], "relaxed_in": "BEEF-vdW", "starting_structure": "a measured one from the Crystallography Open Database", "before_relaxation": {"space_group": "R3m", "cell": {"a": 10.125, "c": 8.869}, "sites": [["K", "9b", 0.1531, 0.8469, 0], ["B", "9b", 0.1499, 0.8501, 0.5553], ["B", "9b", 0.2463, 0.7537, 0.3378], ["O", "3a", 0, 0, 0.6652], ["O", "9b", 0.2218, 0.7782, 0.4939], ["O", "18c", 0.1006, 0.4331, 0.2584], ["Br", "3a", 0, 0, 0.2214]]}}, "measured": ["Measured at an unlisted temperature: a = 10.125 Å and c = 8.869 Å (Xia et al., Journal of Applied Crystallography, 2016; COD 2300613). The relaxed volume is 4.4% larger. In the measured cell, the relaxed fractional coordinates put every atom within 0.09 Å of its measured place."], "notes_on_the_results": {"notes": ["Relaxed K₃B₆O₁₀Br: space group R3m, 20 atoms in the primitive cell, 13.70 Å³ per atom, 2.56 g/cm³", "Neighbours: K has 6 O (2 at 2.83, 2 at 2.86 and 2 at 2.92 Å) and 2 Br at 3.34 and 3.36 Å. B1 has 3 O (2 at 1.37 and 1 at 1.38 Å). B2 has 4 O (1 at 1.46, 2 at 1.48 and 1 at 1.55 Å). O1 has 3 B at 1.55 Å. O2 and O3 have 2 B at 1.37 to 1.48 Å (125 to 132° apart) and 2 K at 2.83 to 2.92 Å. Br has 6 K (3 at 3.34 and 3 at 3.36 Å). The shortest K–B distance is 3.20 Å.", "Formation energy: −2.354 eV per atom, from bcc K (space group Im-3m), α-rhombohedral B (space group R-3m), O₂ molecules and solid Br₂ (space group Cmce).", "Magnetism: no moments survive from a start with parallel spins.", "Band gap (BEEF-vdW): 5.32 eV, direct, at Γ."]}, "run_times": {"this_calculation": ["VASP, BEEF-vdW single point, 2 runs (20 atoms): 45 s (3×3×3 k-mesh, spin-polarised, light settings) and 63 s (100 k-points) on 32 vCPUs (AMD EPYC).", "The learned potential PET-OMat, finite-difference Hessian to precondition DFT's relaxation (20 atoms): 13 s on 4 vCPUs (AMD EPYC).", "VASP, BEEF-vdW relaxation (20 atoms, 3×3×3 k-mesh, 3 steps): 78 s on 32 vCPUs (AMD EPYC).", "VASP, BEEF-vdW single point with band energies (20 atoms, 54 k-points, bands at 42 k-points): 80 s on 32 vCPUs (AMD EPYC).", "Together these used 2.4 vCPU-hours."]}}